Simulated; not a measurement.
{"formula": "MnO(SO4)", "space_group": "C2/c", "property": "relaxed structure and formation energy", "method": {"name": "r²SCAN+U (U = 1.7 eV on Mn)", "program": "dft", "known_error": "On oxides and halides with a U in our tests, it missed measured formation enthalpies by 0.03 eV per atom and volumes by 1% on average. Its competing phases and elements may have used any of our builds. Put on one zero, their energies agreed within 0.13 meV per atom in nine of ten, but about one magnetic run in fifty ended in another state."}, "notes": ["A learned potential took the relaxation's first steps, and DFT finished it. No distortion of lower symmetry was looked for, except any that an order of spins or orbitals brings, so the crystal may be unstable against one.", "The hull is built from a list of measured and predicted phases of these elements, in the same method. Most of those were relaxed by a learned potential and then loosely by DFT, which in a few left the potential's cell as it was.", "The energies of the metals with a U, and of O₂, F₂ and Cl₂, each have a shift that is fitted to measured formation enthalpies.", "A label such as O1 counts that element's sites, in the structure's order.", "The formation energy is relative to Mn's fitted energy, orthorhombic S₈ and O₂'s fitted energy.", "Its gap is called direct or indirect in the zone of the magnetic cell, which is twice as large as the crystal's primitive cell and folds its bands.", "In our tests on oxides, the gap in r²SCAN with a U missed measured ones by 0.5 eV on average, and was about as often too wide as too narrow.", "r²SCAN+U can choose the wrong magnetic order, or give one to a crystal that really has none."], "structure": {"cell": {"a": 6.458, "b": 7.875, "c": 6.728, "beta": 115.14}, "sites": [["Mn", "4a", 0, 0, 0], ["S", "4e", 0, 0.3281, 0.25], ["O", "4e", 0, 0.9254, 0.25], ["O", "8f", 0.0991, 0.2229, 0.1295], ["O", "8f", 0.1797, 0.4382, 0.4079]], "relaxed_in": "r²SCAN+U (U = 1.7 eV on Mn)", "before_relaxation": {"source": "a calculated one from the Alexandria database", "space_group": "C2/c", "cell": {"a": 6.861, "b": 8.116, "c": 6.938, "beta": 115.28}, "sites": [["Mn", "4a", 0, 0, 0], ["S", "4e", 0, 0.333, 0.25], ["O", "4e", 0, 0.9201, 0.25], ["O", "8f", 0.0924, 0.2284, 0.1322], ["O", "8f", 0.1734, 0.4392, 0.4013]]}}, "values": {"formation_energy_eV_per_atom": -1.508, "energy_above_hull_meV_per_atom": 105, "band_gap_eV": 1.0, "gap_is_direct": false, "least_direct_gap_eV": 1.02, "density_g_per_cm3": 3.58, "volume_Å3_per_atom": 11.06, "magnetic_order": "antiferromagnetic", "kind_of_order_is_decided_in_this_method": true, "net_moment_μB_per_formula_unit": 0.0, "dimensions_of_bonding": 3, "is_polar": false, "nearest_neighbours_Å": {"S–O": 1.48, "Mn–O": 1.78}, "neighbours": {"Mn": "6 O (2 at 1.78, 2 at 1.94 and 2 at 1.95 Å) [MnO₆ octahedron]", "S": "4 O at 1.48 Å", "O1": "2 Mn at 1.78 Å (142° apart)", "O2": "1 S at 1.48 Å and 1 Mn at 1.94 Å (S–O–Mn 128°)", "O3": "1 S at 1.48 Å and 1 Mn at 1.95 Å (S–O–Mn 141°)"}, "shortest_distances_of_other_pairs_Å": {"Mn–Mn": 3.36}, "lowest_mixture_of_other_formulas": [{"formula": "Mn2(SO4)3", "space_group": "P2_1/c", "share_of_atoms": 0.809, "formation_energy_eV_per_atom": -1.668, "structure_is_from": "the Materials Project"}, {"formula": "MnO2", "space_group": "P4_2/mnm", "share_of_atoms": 0.143, "formation_energy_eV_per_atom": -1.836, "structure_is_from": "the Materials Project"}, {"formula": "O2", "share_of_atoms": 0.048}], "energy_above_that_mixture_meV_per_atom": 105}, "notes_on_the_results": {"notes": ["Through its 6 O, Mn shares corners with 2 Mn (Mn–O–Mn 142°) and 4 S. Through its 4 O, S shares corners with 4 Mn.", "Another structure of this formula, one from the Materials Project in space group P-1, lies 10 meV per atom below the crystal. That structure has a formation energy of −1.518 eV per atom and 11.6 Å³ per atom, and is listed with 14 atoms in its primitive cell. On its own mesh of k-points, that structure's gap is 0.4 eV in r²SCAN+U (a full calculation may find another magnetic order, and a gap that differs by about 1 eV).", "The relaxed crystal is itself among the listed phases, one from the Materials Project, and the Materials Project or the COD lists a sample in its space group. But such lists sometimes leave out a sample's hydrogen, and with so much oxygen that one may really be a hydrate or a hydroxide, so this crystal needn't have been made.", "Occupations of the d shells' natural orbitals, out of 1 for each spin, with U = 1.7 eV on Mn: Mn, majority 0.99 × 2, 0.98, 0.45, 0.36 and minority 0.37, 0.28, 0.24, 0.19, 0.09."]}, "run_times": {"relaxation_and_ground_state": ["The learned potential PET-OMat, first guess at the structure, which DFT may not use (14 atoms): 10 s on 4 vCPUs (AMD EPYC).", "r²SCAN+U single point, 3 runs (14 atoms): from 10 s (175 k-points, light settings) to 15 s (63 k-points, spin-polarised) on 4 vCPUs (AMD EPYC), summing to 38 s.", "r²SCAN+U single point, 27 runs (spin-polarised): from 7 s (14 atoms, 200 k-points, light settings) to 60 s (28 atoms, 140 k-points) on 16 vCPUs, summing to 9.8 min.", "r²SCAN+U search for the lowest filling of the orbitals (14 atoms, 18 k-points, spin-polarised, light settings): 15 s on 4 vCPUs (AMD EPYC).", "r²SCAN+U relaxation, 4 runs (spin-polarised): from 21 s (28 atoms, 60 k-points, 8 steps) to 60 s (28 atoms, 147 k-points, 7 steps) on 16 vCPUs (AMD EPYC), summing to 2.6 min.", "r²SCAN+U single point with band energies, 2 runs (28 atoms, 144 k-points, spin-polarised): 23 s (bands at 15 k-points) and 45 s (bands at 151 k-points) on 16 vCPUs (AMD EPYC).", "Together these used 3.7 vCPU-hours."]}}